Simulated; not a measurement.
{"formula": "PdAg2Au", "space_group": "F-43m", "property": "Mössbauer parameters", "of": {"nucleus": "197Au"}, "method": {"name": "r²SCAN", "program": "dft", "known_error": "In our tests on ten salts, and no alloy, its splittings missed the measured ones by 0.4 mm/s on average, and by as much where they were small."}, "notes": ["The parameters are for atoms at rest. They are calculated with harder PAW data than usual. Velocities are for the γ ray of 77.3 keV.", "The values leave out spin–orbit coupling."], "structure": {"cell": {"a": 6.451}, "sites": [["Pd", "4a", 0, 0, 0], ["Ag", "4b", 0.5, 0.5, 0.5], ["Ag", "4c", 0.25, 0.25, 0.25], ["Au", "4d", 0.75, 0.75, 0.75]], "relaxed_in": "r²SCAN", "starting_structure": "a calculated one from the Open Quantum Materials Database"}, "values": {"sites": {"Au": {"isomer_shift_mm_per_s": null, "quadrupole_splitting_mm_per_s": 0}}}, "ground_state": {"method": "r²SCAN", "program": "dft", "energy_above_hull_meV_per_atom": 33, "magnetic_order": "none"}, "notes_on_the_results": {"notes": ["At Au the isomer shift comes out as +1.30 mm/s.", "By Löwdin's projections, Au's d orbitals hold 9.79 electrons. These counts move charge from anions to cations, so they compare only between sites with like neighbours, and to about 0.03 electron.", "The isomer shift is against a source in Pt, from the density at the nucleus by a straight line that is fitted to the measured shifts of 12 sites. It misses those by nearly a fifth of their range, so the shift isn't given as a value.", "The remaining notes are on the crystal's structure and ground state.", "The crystal lies 33 meV per atom above another structure of this formula, one from Alexandria in space group P4/mmm."]}, "run_times": {"this_property": ["r²SCAN single point with electric field gradients, 2 runs (4 atoms, 800 eV cutoff): 54 s (18×18×18 k-mesh) and 1.9 min (25×25×25 k-mesh) on 4 vCPUs (Intel Xeon).", "r²SCAN single point (4 atoms, 15×15×15 k-mesh): 21 s on 4 vCPUs (Intel Xeon).", "Together these used 13 vCPU-minutes."]}}